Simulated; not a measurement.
{"formula": "ScAl3", "space_group": "Pm-3m", "property": "dilute substitutional solute", "of": {"solute": "Zr"}, "method": {"name": "r²SCAN supercell, relaxed in a fixed cell and corrected for its strain", "program": "dft", "known_error": "In pure non-magnetic metals, plain r²SCAN missed 22 measured heats of solution by 0.13 eV on average and up to 0.5, 32 changes of volume by 0.6 Å³ and up to 3.8, with transition metals' the worst, and 18 bindings with a vacancy by 0.07 eV and up to 0.2, and all three heats at saturation were 0.3 to 0.7 eV too high; no compound was checked."}, "notes": ["One atom of Zr took the place of one of Sc or Al in a supercell of 48 atoms that repeats every 10.0 Å, and the atoms were relaxed in the fixed cell. Each of two unlike sites was calculated.", "No site between the atoms was calculated. Each relaxation kept its starting symmetry, so a lower form with less would have been missed. Zero-point motion and the entropy of vibrations are left out."], "caution": "The crystal's structure or ground state is in some doubt; see the notes after the results.", "values": {"replaces": "Sc", "heat_of_solution_from_its_element_eV": -2.11, "chemical_potential_of_the_replaced_atom_for_that_heat_from_its_element_eV": -1.92, "heat_of_solution_at_saturation_eV": -0.01, "change_of_volume_Å3_per_solute_atom": -0.3, "strongest_binding_with_a_neighbouring_vacancy_that_is_not_rare_at_that_chemical_potential_eV": 0.02, "that_vacancy_is_of": "Sc"}, "structure": {"cell": {"a": 4.086}, "sites": [["Sc", "1a", 0, 0, 0], ["Al", "3c", 0, 0.5, 0.5]], "relaxed_in": "r²SCAN", "starting_structure": "a calculated one from the Materials Project"}, "ground_state": {"method": "r²SCAN", "program": "dft", "energy_above_hull_meV_per_atom": 0, "magnetic_order": "none"}, "notes_on_the_results": {"notes": ["Its heat of solution on Sc is −2.11 eV, counted from ω-Zr (space group P6/mmm, lower in r²SCAN than its usual form), so dissolving it gives off heat. That is for the growth of the host that favours the solute most, with a chemical potential, counted from the element at 0 K, of −1.92 eV for Sc, in equilibrium with elemental Al. It would be 0.83 eV on Al, in the growth that favours each. So those differences aren't site preferences. In a growth in which the host is poorest in Sc, the Zr prefers the site of Sc to that of Al by 3.27 eV. In a growth in which the host is poorest in Al, the Zr prefers the site of Sc to that of Al by 1.94 eV. At saturation the heat on Sc is −0.01 eV, with chemical potentials, counted from the elements at 0 K, of −1.10 eV for Zr and −0.93 eV for Sc, in equilibrium with solid ZrAl₃ from the Materials Project. With little or no cost even then, it may dissolve far beyond the dilute limit, or form a compound that isn't listed.", "Relaxing moves the nearest atoms: 12 Al by 0.01 Å outwards on average. By the cell's stress and the host's bulk modulus, each atom of Zr would shrink the crystal by 0.3 Å³, or 2% of a mean atom's volume. The Zr has next to no moment.", "Its binding energy with a vacancy of Sc at 4.09 Å is 0.02 eV, which is too little to tell from none. There the Zr, which is on Sc, moves 0.01 Å away from the empty site. With other neighbours it is 0.06 eV for Al at 2.89 Å. Each is counted from the solute and the vacancy in cells of their own, with every cell corrected for its strain. A lone vacancy takes 0.53 eV on Sc and 1.52 eV on Al, in the growth for which the heat of solution is given. A kind that takes over 0.3 eV more than the cheapest is rare, and its binding doesn't count.", "The remaining notes are on the crystal's structure and ground state.", "Learned potentials relaxed some other structures of this formula and put them higher, and DFT didn't calculate them, so one may still be lower."]}, "run_times": {"this_property": ["Choice of a supercell: 2 s on 16 vCPUs (Intel Xeon).", "r²SCAN single point, 3 runs (4 atoms, 2,304 k-points): 13 to 18 s each on 4 vCPUs (AMD EPYC), summing to 48 s.", "r²SCAN single point, 14 runs: from 24 s (48 atoms, 3×3×3 k-mesh, spin-polarised) to 4.1 min (48 atoms, 192 k-points, spin-polarised) on 16 vCPUs (AMD EPYC), summing to 17 min.", "r²SCAN relaxation in a fixed cell, 13 runs (3×3×3 k-mesh): from 14 s (48 atoms, 3 steps) to 47 s (48 atoms, spin-polarised, 2 steps) on 16 vCPUs (AMD EPYC), summing to 5.3 min.", "Together these used 5.9 vCPU-hours.", "Its runs, timed or not, include those on the perfect crystal, but not any shared ones behind its elements' energies and its competing phases."]}}